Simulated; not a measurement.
{"formula": "Tl4Ce3NpS8", "space_group": "R-3m", "property": "orbital make-up of the electronic states", "method": {"name": "r²SCAN+rVV10, with Löwdin's projections of the states", "program": "our DFT code", "known_error": "In our tests on 61 crystals, our DFT code and VASP agreed within 0.05 eV on a centre and 1 point on a share nine times in ten, but another choice of orbitals often changes a share by 10 to 60% of itself, and typically moves a centre by 0.1 eV, or by 0.3 for an early metal's d and 0.7 for a metal's p."}, "notes": ["Our DFT code projects the states on free atoms' orbitals, made orthogonal by Löwdin's method, and our own script averages over energy, so counts and shares are approximate.", "A shell's centre is the mean energy of the middle 80% of its filled states, over all its element's atoms, and its marks are the means around their 10% and 90% points. Its count includes its share of the bonds, so a formally empty shell has one too.", "Energies are from the valence-band top, and states are counted down to −12 eV, or −17 for Tl 6s, Tl 6p, Ce 5d, Np 6d and S 3p. A shell may have gaps between its marks, so its centre is a mean and needn't be a level. Weight in a distant band can pull a mark far out, and the centre too.", "In reality the 5f states of Np are much changed by spin–orbit coupling and by correlation, which are left out, so their figures are only a rough guide.", "The shares of the highest filled and the lowest empty state are means over any states that are degenerate with them. Those within 0.3 eV can differ, since a flatter band nearby can outweigh that state.", "The rest of the states lies in shells that aren't named, such as most elements' outer s, or in no orbital, as between the atoms. Most metals' empty p shells aren't projected on, so their neighbours' counts and shares take in part of that weight.", "The d shells of Ce and Np are wide enough to take in part of the neighbours' states, so their weight in the filled states can be too high.", "These states are calculated without spin–orbit coupling, which would split Ce 4f and Tl 6p.", "The remaining notes are on the crystal's structure and ground state.", "r²SCAN leaves the 4f electron of trivalent Ce at the Fermi level, which can make an insulator a metal. A partly filled 4f shell has several states in r²SCAN, and a calculation can end in one that is up to 0.1 eV per atom above the lowest.", "A partly filled 5f shell has several states in r²SCAN, and a calculation can end in one that is up to 0.1 eV per atom above the lowest, with another gap and another ranking of the magnetic orders.", "The ground state's moments on neptunium are the spins alone, without the orbital moments that spin–orbit coupling brings. The real moments on neptunium, and their order, may be quite different, or they may vanish.", "r²SCAN puts the filled 5f levels of neptunium too high and the empty ones too low, so the real gap may be much wider than r²SCAN's.", "With spin–orbit coupling a gap in r²SCAN+rVV10 is usually too narrow, so it needn't be nearer the real one than the gap without.", "r²SCAN+rVV10 can choose the wrong magnetic order, or give one to a crystal that really has none."], "caution": "The crystal's structure or ground state is in some doubt; see the notes after the results.", "structure": {"cell": {"a": 8.356, "c": 22.13}, "sites": [["Tl", "3a", 0, 0, 0], ["Tl", "9e", 0.5, 0, 0], ["Ce", "9d", 0.5, 0, 0.5], ["Np", "3b", 0, 0, 0.5], ["S", "6c", 0, 0, 0.2357], ["S", "18h", 0.1648, 0.8352, 0.5683]], "relaxed_in": "r²SCAN+rVV10", "starting_structure": "a calculated one from the Alexandria database"}, "values": {"filled_shells": {"Tl 6s": {"electrons_per_atom": 1.9, "centre_eV": -5.32, "lower_mark_eV": -6.7, "upper_mark_eV": -2.1}, "Tl 6p": {"electrons_per_atom": 0.9, "centre_eV": null, "lower_mark_eV": null, "upper_mark_eV": -2.8}, "Ce 5d": {"electrons_per_atom": 1.7, "centre_eV": null, "lower_mark_eV": null, "upper_mark_eV": -2.3}, "Ce 4f": {"electrons_per_atom": 1.2, "centre_eV": -0.3, "lower_mark_eV": -2.6, "upper_mark_eV": 0.0}, "Np 6d": {"electrons_per_atom": 1.9, "centre_eV": null, "lower_mark_eV": null, "upper_mark_eV": -2.5}, "Np 5f": {"electrons_per_atom": 4.2, "centre_eV": -0.78, "lower_mark_eV": -2.4, "upper_mark_eV": -0.5}, "S 3p": {"electrons_per_atom": 4.6, "centre_eV": -3.24, "lower_mark_eV": -4.7, "upper_mark_eV": -2.2}}, "shares_within_0.3_eV_of_the_valence_band_top_percent": {"Ce 4f": 98}, "shares_within_0.3_eV_of_the_conduction_band_bottom_percent": {"Ce 4f": 82, "Ce 5d": 7, "Tl 6p": 5, "S 3p": 2, "Np 6d": 1, "Np 5f": 1, "the rest": 2}, "shares_of_the_highest_filled_state_percent": {"Ce 4f": 100}, "shares_of_the_lowest_empty_state_percent": {"Ce 4f": 74, "Ce 5d": 11, "Tl 6p": 8, "Np 6d": 2, "S 3p": 1, "Np 5f": 1, "the rest": 3}, "other_spins_edge_below_the_valence_band_top_eV": 0.43, "other_spins_edge_above_the_conduction_band_bottom_eV": 0.23, "top_and_bottom_have_opposite_spins": false}, "ground_state": {"method": "r²SCAN+rVV10", "program": "our DFT code", "energy_above_hull_meV_per_atom": 1, "magnetic_order": "ferrimagnetic", "kind_of_order_is_decided_in_this_method": false}, "notes_on_the_results": {"notes": ["Part of Tl 6p lies far down, among the s bands, which pull its lower mark down to −12.9 eV, and can pull its centre too, which comes out at −5.08 eV, so neither is given as a value.", "Part of Ce 5d lies far down, among the s bands, which pull its lower mark down to −12.6 eV, and can pull its centre too, which comes out at −4.50 eV, so neither is given as a value.", "Part of Np 6d lies far down, among the s bands, which pull its lower mark down to −13.1 eV, and can pull its centre too, which comes out at −4.99 eV, so neither is given as a value.", "The remaining notes are on the crystal's structure and ground state.", "The magnetic order is undecided, since the states that were compared may fill their orbitals differently."]}, "run_times": {"this_property": ["Our DFT code, r²SCAN+rVV10 single point with density of states (16 atoms, 5×5×5 k-mesh, 9×9×9 k-mesh for the density of states, spin-polarised): 1.8 min on 16 vCPUs (AMD EPYC)."]}}